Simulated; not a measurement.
{"formula": "GaNb2F11", "space_group": "Ibam", "property": "refractive index and optical absorption", "method": {"name": "r²SCAN by independent particles, moved to HSE06's gap, without excitons, local fields, phonons or spin–orbit coupling", "program": "dft", "known_error": "In our tests on 54 crystals with direct gaps over 1.2 eV, it missed the refractive index measured below the gap by 3% on average, while Abbe numbers were about a quarter too high, and absorption near the edge was often only half the measured."}, "notes": ["The onsets share the error of HSE06's gap. We have no test on such crystals, and in our tests on other compounds of early transition metals HSE06 was usually wider than the measured gap, mostly an edge of absorption, by 0.4 to 1.0 eV.", "Coordinates of k are in the reciprocal axes of the conventional cell.", "The remaining notes are on the crystal's structure and ground state.", "The gap of a halide in r²SCAN is typically 25 to 35% too narrow, by our tests."], "structure": {"cell": {"a": 7.945, "b": 10.219, "c": 11.53}, "sites": [["Ga", "4a", 0, 0, 0.25], ["Nb", "8j", 0.1113, 0.3154, 0], ["F", "4d", 0.5, 0, 0], ["F", "8j", 0.1316, 0.7095, 0], ["F", "16k", 0.1008, 0.1823, 0.1142], ["F", "16k", 0.2358, 0.402, 0.1158]], "relaxed_in": "r²SCAN", "starting_structure": "a calculated one from the Alexandria database"}, "values": {"refractive_index_at_long_wavelengths": 1.63, "electronic_permittivity": 2.67, "refractive_index_at_589_nm": 1.67, "refractive_index_at_589_nm_by_polarisation": {"along a": 1.62, "along b": 1.7, "along c": 1.69}, "birefringence_at_long_wavelengths": 0.064, "birefringence_at_589_nm": 0.077, "abbe_number": 23, "onset_of_direct_absorption_at_1_per_μm_eV": 3.89, "onset_above_band_gap_eV": 0.14, "onset_of_direct_absorption_at_10_per_μm_eV": 4.08, "direct_absorption_at_589_nm_per_μm": 0, "efficiency_of_an_ideal_solar_cell_0.5_μm_thick_by_direct_absorption_percent": 0.1}, "ground_state": {"method": "r²SCAN", "program": "dft", "energy_above_hull_meV_per_atom": 69, "magnetic_order": "none"}, "notes_on_the_results": {"notes": ["Every transition is moved up by 0.68 eV, which makes the least direct gap 3.79 eV, as in HSE06. The band gap in HSE06 is 3.75 eV, and without phonons nothing is absorbed between the two.", "The transition across r²SCAN's least direct gap, at the zone-boundary point k = (0, 0, 1), is forbidden or nearly so: its Kane energy 2|p|²/m is under 0.01 eV. The first transition at that point whose mean Kane energy is 1 eV or more lies 2.70 eV higher.", "Some polarisation reaches 1 per μm at 3.86 eV, and at 4.06 eV all of them do, a spread of 0.20 eV. By axis, it is first reached at 4.06 eV along a, 3.90 eV along b and 3.86 eV along c.", "Up to 11 eV, the mean ε₂, smoothed by 0.1 eV, has 5 peaks, of which the lowest in energy and the most prominent are 1.2 at 4.2 eV, 5.4 at 7.6 eV, 1.9 at 9.6 eV and 2.3 at 10.5 eV."]}, "run_times": {"this_property": ["HSE06 single point with band energies (28 atoms, 16 k-points, bands at 3 k-points): 28 s on 16 vCPUs (AMD EPYC).", "r²SCAN single point with independent-particle optics (28 atoms, 45 k-points, 231 bands, k·p interpolation between the k-points): 1.8 min on 4 vCPUs (AMD EPYC).", "r²SCAN single point with independent-particle optics (28 atoms, 45 k-points, 1 k-point for the optics, 67 empty bands): 44 s on 4 vCPUs (AMD EPYC).", "Together these used 18 vCPU-minutes."]}}